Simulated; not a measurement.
{"material": "amorphous Sb₃₄Ge₆Se₆₀", "nominal_atomic_percent": {"Ge": 6.0, "Sb": 34.0, "Se": 60.0}, "how_its_cells_were_made": "A learned potential (a NEP) cooled 6 melts of about 100 atoms (starting temperature 1200 K) at 0.7 K/ps, under 0.3 GPa, and another, PET-MAD, annealed them. VASP, in r²SCAN+rVV10 without spin, then relaxed each glass's atoms and volume at 0 K. The melts were cooled under a load, which was chosen to bring six trial glasses near their measured densities. So fast a quench leaves more disorder than a real glass has, and the composition may really crystallise or unmix.", "cell": "Number 5 of 5. One cell's values scatter about the glass's.", "atoms_in_the_cell": {"Ge": 6, "Sb": 34, "Se": 60}, "structure": {"method": "A learned potential's quench, last relaxed in r²SCAN+rVV10 by our DFT code.", "cubic_cell_side_angstrom": 14.765, "positions_angstrom": {"Ge": [[1.03, 2.97, 9.65], [6.84, 9.19, 4.82], [14.13, 9.69, 13.44], [3.74, 11.06, 5.42], [1.89, 5.32, 7.01], [11.15, 2.13, 13.94]], "Sb": [[10.56, 8.86, 11.88], [7.11, 12.93, 4.92], [9.94, 8.99, 6.75], [1.99, 6.94, 13.17], [13.37, 0.42, 8.41], [11.86, 4.5, 2.87], [0.1, 3.63, 13.13], [3.69, 14.63, 4.1], [3.37, 3.27, 0.93], [6.35, 5.62, 14.35], [14.03, 6.53, 9.58], [0.41, 9.43, 6.29], [13.2, 14.07, 4.51], [4.23, 12.09, 12.56], [5.84, 9.63, 12.25], [6.63, 4.1, 7.69], [8.72, 6.24, 2.28], [9.76, 1.07, 5.14], [8.0, 11.94, 8.26], [6.35, 10.09, 1.3], [1.69, 6.28, 3.8], [6.54, 2.18, 2.55], [9.32, 6.44, 9.32], [1.49, 12.81, 7.55], [4.82, 6.2, 10.61], [7.7, 3.44, 11.46], [0.71, 12.98, 14.09], [6.26, 0.44, 13.74], [5.72, 0.16, 9.81], [9.77, 0.34, 9.0], [11.29, 13.82, 0.79], [10.66, 10.15, 0.89], [12.94, 12.16, 11.12], [14.76, 1.91, 1.89]], "Se": [[12.05, 4.11, 0.22], [4.22, 0.4, 12.22], [1.39, 8.87, 4.0], [5.5, 4.53, 2.41], [12.83, 0.39, 13.95], [11.16, 6.84, 7.49], [13.34, 12.56, 8.56], [1.05, 5.21, 0.19], [3.95, 8.69, 10.77], [0.72, 11.83, 11.69], [5.89, 6.53, 8.25], [10.86, 14.02, 6.65], [7.58, 0.48, 7.65], [11.82, 8.36, 14.13], [13.67, 3.96, 9.28], [0.68, 0.66, 10.04], [2.21, 3.72, 11.55], [1.29, 8.82, 14.7], [8.7, 14.26, 3.35], [14.74, 5.49, 5.61], [2.43, 3.13, 7.73], [5.74, 10.16, 6.64], [10.75, 2.72, 11.76], [8.36, 10.83, 3.95], [9.74, 12.75, 10.06], [10.09, 12.06, 14.0], [14.32, 6.57, 12.18], [0.03, 0.56, 6.22], [1.41, 1.61, 14.48], [7.84, 0.7, 11.31], [5.58, 1.45, 4.91], [0.32, 14.22, 2.63], [10.97, 6.32, 11.34], [0.47, 11.88, 5.33], [9.44, 3.99, 3.57], [5.55, 3.39, 13.24], [13.85, 11.37, 0.55], [8.84, 5.02, 14.72], [5.53, 3.2, 9.83], [2.07, 2.94, 3.18], [5.41, 8.42, 3.13], [2.39, 10.28, 7.78], [3.61, 5.98, 5.55], [4.57, 0.84, 1.31], [5.14, 12.61, 3.22], [1.78, 6.82, 8.85], [8.47, 8.8, 0.39], [11.19, 7.02, 2.57], [11.89, 1.4, 3.62], [2.99, 12.06, 0.11], [5.89, 12.19, 9.72], [12.52, 9.71, 10.37], [8.25, 7.43, 5.52], [6.47, 12.54, 13.71], [9.07, 3.9, 8.84], [8.52, 9.44, 8.9], [9.51, 0.98, 0.45], [7.1, 6.54, 11.84], [3.94, 13.43, 6.54], [4.9, 8.65, 14.49]]}}, "density": {"method": "The volume that VASP's r²SCAN+rVV10 gave after the learned potential's quench.", "known_error": "It was about 4% under the measured density in 32 chalcogenide glasses and films.", "g_per_cm3": 4.81}, "thermal_conductivity": {"method": "Calculated by the harmonic theory of Allen and Feldman, in r²SCAN+rVV10 without spin, by our plane-wave PAW DFT code. That relaxed the cell's atoms again at its volume, to 0.003 eV/Å, and found its force constants by perturbation theory, at 300 eV and Γ. They were interpolated to 4×4×4 wavevectors, with the long-ranged forces of the Born charges. A mode's diffusivity sums its couplings to the others by the heat flux, and we gave that sum's delta function a Gaussian's standard deviation of 0.33 meV, which is four spacings of the lower half of the modes. The modes have Bose–Einstein statistics, and the structure is frozen at every temperature. Anharmonicity, the long free paths of sound waves, any electrons' heat and a film's interfaces are left out.", "known_error": "It usually reads low, and it failed its check on changes. For about 35 chalcogenide glasses and films at room temperature, it gave a median of about 0.75 of the measured value, and 0.6 to 1.15 for eight in ten. Most bulk selenides read about 0.7, as did Ge₂Sb₂Te₅, the best-measured film, while one laboratory's films and two Te-rich glasses mostly read high. It followed the changes among bulk Ge–Ga–Se glasses, but among like tellurides it did worse than assuming none. Other temperatures are unchecked, and many such glasses soften or crystallise below 600 K.", "at_300_k_w_per_m_k": 0.151, "along_x_y_and_z_at_300_k_w_per_m_k": [0.145, 0.172, 0.136], "by_temperature_w_per_m_k": {"100 K": 0.134, "150 K": 0.144, "200 K": 0.148, "250 K": 0.15, "300 K": 0.151, "400 K": 0.152, "500 K": 0.153, "600 K": 0.153}}, "dielectric_response": {"method": "Perturbation theory in r²SCAN+rVV10 by our DFT code, on one shifted k-point, with the ions' part from the harmonic modes at Γ. One soft mode can dominate that part in a cell.", "known_error": "These weren't checked against measurements, and defect levels in a quenched cell's gap can inflate them. In 99 chalcogenide cells the electronic constant was a median 6% above that of a method in VASP, and the static one 9%. In this cell, the program warned that the k-points may be too few for this response.", "electronic_dielectric_constant": 9.69, "static_dielectric_constant": 27.3, "mean_born_charges_e": {"Ge": 2.45, "Sb": 2.93, "Se": -1.91}}, "notes_on_the_results": {"remarks": ["One melt gave no relaxation. The relaxation stalled."]}, "run_times": ["r²SCAN+rVV10 relaxation, perturbation theory with a field and Allen–Feldman sums in our DFT code (100 atoms): 1,159 s on 16 vCPUs (AMD EPYC)."]}